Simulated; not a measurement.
{"series": "Core levels after adsorption of TaCl5 on the metals, nitrides and oxides that meet in selective deposition", "what_changes": "the surface", "about": "These values are gathered from the members' own records, and the series may have further members that aren't given here. A pair of members is compared in the methods that have both. The methods disagree on it if two put it in opposite orders, each by more than any stated margin, and it's otherwise too close to tell if one is within that margin. Signs are counted likewise. A percentage is null where the mean size is within the margin. Agreement between methods doesn't show that they're right.", "quantities": [{"quantity": "Ta 4f7/2 binding energy from the Fermi level, in eV", "methods_and_checks": ["Plane-wave PAW DFT in VASP 6.6.1, as the difference of total energies with and without a core hole, corrected on a surface for the hole's periodic images. Each functional takes the same structure, which r²SCAN+rVV10 in our DFT code relaxed, mostly from a learned potential's proposal. Each element's binding energies are tied to one measured line, so the functionals' agreement on their size shows little, and it's their changes between members that test them. The runs have a frozen core, and on our test molecules r²SCAN's 2p shifts of Al, Si, P and S were on average 6 to 7% larger than all-electron PySCF's, by up to 0.6 eV, and some metals' were off by as large a share or more. A small shift whose initial- and final-state parts nearly cancel can be off by a larger one. A member with unlike atoms of an element gives the sort that its note names. Unless the quantity names an element, that atom can be of another element from one member to the next, as the one that binds comes first. Outside metals each face has its own zero, its vacuum level, so a change of binding energy between faces includes that of their potentials, and spectra wouldn't show it as it stands. Members can differ in their site and coverage, and their own records have the known errors."], "members": [{"member": "bare Cu(111)", "note": "4f7/2 of Ta in TaCl5, bonded to 5 Cl, and to 2 Cu of the surface; its sort is unchecked against measurements", "r²SCAN": 24.69, "RPBE": 24.41, "PBEsol": 24.36}, {"member": "bare Co(0001)", "note": "4f7/2 of Ta in TaCl5, bonded to 5 Cl, and to 3 Co of the surface; its own record has a doubt; its sort is unchecked against measurements", "r²SCAN": 24.01, "RPBE": 23.91, "PBEsol": 23.91}, {"member": "bare Ru(0001)", "note": "4f7/2 of Ta in TaCl5, bonded to 5 Cl, and to 3 Ru of the surface; its sort is unchecked against measurements", "r²SCAN": 24.08, "RPBE": 23.86, "PBEsol": 23.79}, {"member": "Ru(0001), with a quarter layer of O in hcp hollows (2×2)", "note": "4f7/2 of Ta in TaCl5, bonded to 5 Cl, and to O of the surface; its sort is unchecked against measurements", "r²SCAN": 24.78, "RPBE": 24.48, "PBEsol": 24.39}, {"member": "bare Mo(110)", "note": "4f7/2 of Ta in TaCl5, bonded to 5 Cl, and to 2 Mo of the surface; its sort is unchecked against measurements", "r²SCAN": 23.66, "RPBE": 23.51, "PBEsol": 23.47}, {"member": "Mo(110), with half a layer of O in threefold hollows (2×1)", "note": "4f7/2 of Ta in TaCl5, bonded to 5 Cl, and to O of the surface; its sort is unchecked against measurements", "r²SCAN": 25.33, "RPBE": 25.01, "PBEsol": 24.93}, {"member": "bare W(110)", "note": "4f7/2 of Ta in TaCl5, bonded to 5 Cl, and to 3 W of the surface; its own record has a doubt; its sort is unchecked against measurements", "r²SCAN": 23.85, "RPBE": 23.66, "PBEsol": 23.62}, {"member": "bare TiN(100)", "note": "4f7/2 of Ta in TaCl5, bonded to 5 Cl, and to N of the surface; its sort is unchecked against measurements", "r²SCAN": 24.24, "RPBE": 24.06, "PBEsol": 24.03}, {"member": "TiN(111), with a full layer of O in the places of the next N, and H on one O in three", "note": "4f7/2 of Ta in TaCl5, bonded to H and 5 Cl; its own record has a doubt; its sort is unchecked against measurements", "r²SCAN": 25.33, "RPBE": 25.01, "PBEsol": 24.91}], "agreement": {"margin": 0.1, "all methods": {"on_each_member's_sign": {"agree": 9, "disagree": 0}, "on_each_pair's_order": {"agree": 33, "disagree": 0, "too_close_to_tell": 3}}, "RPBE against r²SCAN": {"on_each_member's_sign": {"agree": 9, "disagree": 0}, "on_each_pair's_order": {"agree": 33, "disagree": 0, "too_close_to_tell": 3}, "mean_difference": -0.229, "mean_absolute_difference_as_percent_of_the_mean_size": 0.9, "mean_absolute_difference_in_changes_between_members_as_percent_of_their_mean_size": 13.0}, "PBEsol against r²SCAN": {"on_each_member's_sign": {"agree": 9, "disagree": 0}, "on_each_pair's_order": {"agree": 33, "disagree": 0, "too_close_to_tell": 3}, "mean_difference": -0.284, "mean_absolute_difference_as_percent_of_the_mean_size": 1.2, "mean_absolute_difference_in_changes_between_members_as_percent_of_their_mean_size": 17.9}}}, {"quantity": "shift from free TaCl5's Ta bonded to 5 Cl, in eV", "methods_and_checks": ["Plane-wave PAW DFT in VASP 6.6.1, as the difference of total energies with and without a core hole, corrected on a surface for the hole's periodic images. Each functional takes the same structure, which r²SCAN+rVV10 in our DFT code relaxed, mostly from a learned potential's proposal. Each element's binding energies are tied to one measured line, so the functionals' agreement on their size shows little, and it's their changes between members that test them. The runs have a frozen core, and on our test molecules r²SCAN's 2p shifts of Al, Si, P and S were on average 6 to 7% larger than all-electron PySCF's, by up to 0.6 eV, and some metals' were off by as large a share or more. A small shift whose initial- and final-state parts nearly cancel can be off by a larger one. A member with unlike atoms of an element gives the sort that its note names. Unless the quantity names an element, that atom can be of another element from one member to the next, as the one that binds comes first. Outside metals each face has its own zero, its vacuum level, so a change of binding energy between faces includes that of their potentials, and spectra wouldn't show it as it stands. Members can differ in their site and coverage, and their own records have the known errors."], "members": [{"member": "bare Cu(111)", "note": "4f7/2 of Ta in TaCl5, bonded to 5 Cl, and to 2 Cu of the surface; counted from free TaCl5's Ta bonded to 5 Cl; its sort is unchecked against measurements", "r²SCAN": -4.3, "RPBE": -4.28, "PBEsol": -3.97}, {"member": "bare Co(0001)", "note": "4f7/2 of Ta in TaCl5, bonded to 5 Cl, and to 3 Co of the surface; counted from free TaCl5's Ta bonded to 5 Cl; its own record has a doubt; its sort is unchecked against measurements", "r²SCAN": -4.82, "RPBE": -4.61, "PBEsol": -4.24}, {"member": "bare Ru(0001)", "note": "4f7/2 of Ta in TaCl5, bonded to 5 Cl, and to 3 Ru of the surface; counted from free TaCl5's Ta bonded to 5 Cl; its sort is unchecked against measurements", "r²SCAN": -4.72, "RPBE": -4.58, "PBEsol": -4.28}, {"member": "Ru(0001), with a quarter layer of O in hcp hollows (2×2)", "note": "4f7/2 of Ta in TaCl5, bonded to 5 Cl, and to O of the surface; counted from free TaCl5's Ta bonded to 5 Cl; its sort is unchecked against measurements", "r²SCAN": -3.85, "RPBE": -3.8, "PBEsol": -3.56}, {"member": "bare Mo(110)", "note": "4f7/2 of Ta in TaCl5, bonded to 5 Cl, and to 2 Mo of the surface; counted from free TaCl5's Ta bonded to 5 Cl; its sort is unchecked against measurements", "r²SCAN": -5.55, "RPBE": -5.34, "PBEsol": -5.04}, {"member": "Mo(110), with half a layer of O in threefold hollows (2×1)", "note": "4f7/2 of Ta in TaCl5, bonded to 5 Cl, and to O of the surface; counted from free TaCl5's Ta bonded to 5 Cl; its sort is unchecked against measurements", "r²SCAN": -3.42, "RPBE": -3.39, "PBEsol": -3.17}, {"member": "bare W(110)", "note": "4f7/2 of Ta in TaCl5, bonded to 5 Cl, and to 3 W of the surface; counted from free TaCl5's Ta bonded to 5 Cl; its own record has a doubt; its sort is unchecked against measurements", "r²SCAN": -5.08, "RPBE": -4.96, "PBEsol": -4.71}, {"member": "bare TiN(100)", "note": "4f7/2 of Ta in TaCl5, bonded to 5 Cl, and to N of the surface; counted from free TaCl5's Ta bonded to 5 Cl; its sort is unchecked against measurements", "r²SCAN": -6.89, "RPBE": -6.61, "PBEsol": -6.32}, {"member": "TiN(111), with a full layer of O in the places of the next N, and H on one O in three", "note": "4f7/2 of Ta in TaCl5, bonded to H and 5 Cl; counted from free TaCl5's Ta bonded to 5 Cl; its own record has a doubt; its sort is unchecked against measurements", "r²SCAN": -5.04, "RPBE": -4.94, "PBEsol": -4.78}, {"member": "Si(100)-(2×1), with one H on each dimer atom", "note": "4f7/2 of Ta in TaCl5, bonded to H and 5 Cl; counted from free TaCl5's Ta bonded to 5 Cl; its own record has a doubt; its sort is unchecked against measurements. Its energy was slow to settle, probably as electrons drifted into a level that the hole pulls down, so every functional's value may include some or all of that transfer. Its values, but for PBEsol's, are from a second start, which stops sooner, with less transfer of electrons, and where a transfer is real the first may be the better.", "PBEsol": -2.28}, {"member": "β-Si₃N₄(0001) with 6.0 NH₂ and 6.0 NH per nm²", "note": "4f7/2 of Ta in TaCl5, bonded to 5 Cl, and to N of the surface; counted from free TaCl5's Ta bonded to 5 Cl; its own record has a doubt; its sort is unchecked against measurements. Its energy was slow to settle, probably as electrons drifted into a level that the hole pulls down, so every functional's value may include some or all of that transfer.", "r²SCAN": -3.95, "HSE06": -3.87, "PBEsol": -3.96}, {"member": "hydroxylated α-Al₂O₃(0001), with 15.3 bridging OH per nm²", "note": "4f7/2 of Ta in TaCl5, bonded to 5 Cl, and to O of the surface; counted from free TaCl5's Ta bonded to 5 Cl; its own record has a doubt; its sort is unchecked against measurements. Its energy was slow to settle, probably as electrons drifted into a level that the hole pulls down, so every functional's value may include some or all of that transfer. Its values, but for PBEsol's, are from a second start, which stops sooner, with less transfer of electrons, and where a transfer is real the first may be the better.", "r²SCAN": -2.5, "HSE06": -2.39, "PBEsol": -2.58}, {"member": "hydroxylated monoclinic HfO₂(-111), with 2.3 terminal OH and 2.3 bridging OH per nm²", "note": "4f7/2 of Ta in TaCl5, bonded to 5 Cl, and to O of the surface; counted from free TaCl5's Ta bonded to 5 Cl; its own record has a doubt; its sort is unchecked against measurements. Its energy was slow to settle, probably as electrons drifted into a level that the hole pulls down, so every functional's value may include some or all of that transfer.", "r²SCAN": -1.9, "HSE06": -1.8, "PBEsol": -1.96}, {"member": "amorphous SiO₂ with 4.1 OH per nm²", "note": "4f7/2 of Ta in TaCl5, bonded to 5 Cl, and to O of the surface; counted from free TaCl5's Ta bonded to 5 Cl; its sort is unchecked against measurements", "r²SCAN": -0.98, "HSE06": -0.93, "PBEsol": -1.04}, {"member": "α-cristobalite SiO₂(101) with 4.9 single silanols per nm²", "note": "4f7/2 of Ta in TaCl5, bonded to 5 Cl, and to O of the surface; counted from free TaCl5's Ta bonded to 5 Cl; its sort is unchecked against measurements", "r²SCAN": -0.81, "HSE06": -0.77, "PBEsol": -0.88}, {"member": "amorphous SiO₂ with 4.1 Si–CH₃ per nm²", "note": "4f7/2 of Ta in TaCl5, bonded to 5 Cl, and to O of the surface; counted from free TaCl5's Ta bonded to 5 Cl; its sort is unchecked against measurements", "r²SCAN": -1.4, "HSE06": -1.36, "PBEsol": -1.47}, {"member": "α-cristobalite SiO₂(101) with 2.4 OSiMe₃ and 2.4 OH per nm²", "note": "4f7/2 of Ta in TaCl5, bonded to 5 Cl, and to O of the surface; counted from free TaCl5's Ta bonded to 5 Cl; its own record has a doubt; its sort is unchecked against measurements. Its energy was slow to settle, probably as electrons drifted into a level that the hole pulls down, so every functional's value may include some or all of that transfer.", "r²SCAN": -1.66, "HSE06": -1.6, "PBEsol": -1.75}]}, {"quantity": "Cl 2p3/2 binding energy from the Fermi level, in eV", "methods_and_checks": ["Plane-wave PAW DFT in VASP 6.6.1, as the difference of total energies with and without a core hole, corrected on a surface for the hole's periodic images. Each functional takes the same structure, which r²SCAN+rVV10 in our DFT code relaxed, mostly from a learned potential's proposal. Each element's binding energies are tied to one measured line, so the functionals' agreement on their size shows little, and it's their changes between members that test them. The runs have a frozen core, and on our test molecules r²SCAN's 2p shifts of Al, Si, P and S were on average 6 to 7% larger than all-electron PySCF's, by up to 0.6 eV, and some metals' were off by as large a share or more. A small shift whose initial- and final-state parts nearly cancel can be off by a larger one. A member with unlike atoms of an element gives the sort that its note names. Unless the quantity names an element, that atom can be of another element from one member to the next, as the one that binds comes first. Outside metals each face has its own zero, its vacuum level, so a change of binding energy between faces includes that of their potentials, and spectra wouldn't show it as it stands. Members can differ in their site and coverage, and their own records have the known errors."], "members": [{"member": "bare Cu(111)", "note": "2p3/2 of Cl in TaCl5, bonded to Ta, and to Cu of the surface; its sort is unchecked against measurements", "r²SCAN": 198.73, "RPBE": 198.75, "PBEsol": 198.76}, {"member": "bare Co(0001)", "note": "2p3/2 of Cl in TaCl5, bonded to Ta, and to 2 Co of the surface; its sort is unchecked against measurements", "r²SCAN": 198.89, "RPBE": 198.9, "PBEsol": 198.93}, {"member": "bare Ru(0001)", "note": "2p3/2 of Cl in TaCl5, bonded to Ta, and to 2 Ru of the surface; its sort is unchecked against measurements", "r²SCAN": 198.94, "RPBE": 199.0, "PBEsol": 199.04}, {"member": "Ru(0001), with a quarter layer of O in hcp hollows (2×2)", "note": "2p3/2 of Cl in TaCl5, bonded to Ta, and to 2 Ru of the surface; its sort is unchecked against measurements", "r²SCAN": 198.82, "RPBE": 198.89, "PBEsol": 198.95}, {"member": "bare Mo(110)", "note": "2p3/2 of Cl in TaCl5, bonded to Ta, and to 2 Mo of the surface; its sort is unchecked against measurements", "r²SCAN": 199.16, "RPBE": 199.19, "PBEsol": 199.23}, {"member": "Mo(110), with half a layer of O in threefold hollows (2×1)", "note": "2p3/2 of Cl in TaCl5, bonded to Ta, and to 2 Mo of the surface; its sort is unchecked against measurements", "r²SCAN": 198.9, "RPBE": 198.9, "PBEsol": 198.94}, {"member": "bare W(110)", "note": "2p3/2 of Cl in TaCl5, bonded to Ta, and to 2 W of the surface; its own record has a doubt; its sort is unchecked against measurements", "r²SCAN": 199.12, "RPBE": 199.19, "PBEsol": 199.25}, {"member": "bare TiN(100)", "note": "2p3/2 of Cl in TaCl5, bonded to Ta, and to Ti of the surface; its sort is unchecked against measurements", "r²SCAN": 199.31, "RPBE": 199.28, "PBEsol": 199.28}, {"member": "TiN(111), with a full layer of O in the places of the next N, and H on one O in three", "note": "2p3/2 of Cl in TaCl5, bonded to Ta, and to Ti of the surface; its own record has a doubt; its sort is unchecked against measurements", "r²SCAN": 199.58, "RPBE": 199.52, "PBEsol": 199.53}], "agreement": {"margin": 0.1, "all methods": {"on_each_member's_sign": {"agree": 9, "disagree": 0}, "on_each_pair's_order": {"agree": 26, "disagree": 0, "too_close_to_tell": 10}}, "RPBE against r²SCAN": {"on_each_member's_sign": {"agree": 9, "disagree": 0}, "on_each_pair's_order": {"agree": 27, "disagree": 0, "too_close_to_tell": 9}, "mean_difference": 0.0189, "mean_absolute_difference_as_percent_of_the_mean_size": 0.0, "mean_absolute_difference_in_changes_between_members_as_percent_of_their_mean_size": 17.1}, "PBEsol against r²SCAN": {"on_each_member's_sign": {"agree": 9, "disagree": 0}, "on_each_pair's_order": {"agree": 26, "disagree": 0, "too_close_to_tell": 10}, "mean_difference": 0.0511, "mean_absolute_difference_as_percent_of_the_mean_size": 0.0, "mean_absolute_difference_in_changes_between_members_as_percent_of_their_mean_size": 24.3}}}, {"quantity": "shift from free TaCl5's Cl bonded to Ta, in eV", "methods_and_checks": ["Plane-wave PAW DFT in VASP 6.6.1, as the difference of total energies with and without a core hole, corrected on a surface for the hole's periodic images. Each functional takes the same structure, which r²SCAN+rVV10 in our DFT code relaxed, mostly from a learned potential's proposal. Each element's binding energies are tied to one measured line, so the functionals' agreement on their size shows little, and it's their changes between members that test them. The runs have a frozen core, and on our test molecules r²SCAN's 2p shifts of Al, Si, P and S were on average 6 to 7% larger than all-electron PySCF's, by up to 0.6 eV, and some metals' were off by as large a share or more. A small shift whose initial- and final-state parts nearly cancel can be off by a larger one. A member with unlike atoms of an element gives the sort that its note names. Unless the quantity names an element, that atom can be of another element from one member to the next, as the one that binds comes first. Outside metals each face has its own zero, its vacuum level, so a change of binding energy between faces includes that of their potentials, and spectra wouldn't show it as it stands. Members can differ in their site and coverage, and their own records have the known errors."], "members": [{"member": "bare Cu(111)", "note": "2p3/2 of Cl in TaCl5, bonded to Ta, and to Cu of the surface; counted from free TaCl5's Cl bonded to Ta (the mean of 5 such atoms, at 205.97 eV in r²SCAN, which lie from 205.54 to 206.26); its sort is unchecked against measurements", "r²SCAN": -2.39, "RPBE": -2.49, "PBEsol": -2.28}, {"member": "bare Co(0001)", "note": "2p3/2 of Cl in TaCl5, bonded to Ta, and to 2 Co of the surface; counted from free TaCl5's Cl bonded to Ta (the mean of 5 such atoms, at 205.97 eV in r²SCAN, which lie from 205.54 to 206.26); its sort is unchecked against measurements", "r²SCAN": -2.06, "RPBE": -2.17, "PBEsol": -1.93}, {"member": "bare Ru(0001)", "note": "2p3/2 of Cl in TaCl5, bonded to Ta, and to 2 Ru of the surface; counted from free TaCl5's Cl bonded to Ta (the mean of 5 such atoms, at 205.97 eV in r²SCAN, which lie from 205.54 to 206.26); its sort is unchecked against measurements", "r²SCAN": -1.98, "RPBE": -2.0, "PBEsol": -1.75}, {"member": "Ru(0001), with a quarter layer of O in hcp hollows (2×2)", "note": "2p3/2 of Cl in TaCl5, bonded to Ta, and to 2 Ru of the surface; counted from free TaCl5's Cl bonded to Ta (the mean of 5 such atoms, at 205.97 eV in r²SCAN, which lie from 205.54 to 206.26); its sort is unchecked against measurements", "r²SCAN": -1.93, "RPBE": -1.95, "PBEsol": -1.71}, {"member": "bare Mo(110)", "note": "2p3/2 of Cl in TaCl5, bonded to Ta, and to 2 Mo of the surface; counted from free TaCl5's Cl bonded to Ta (the mean of 5 such atoms, at 205.97 eV in r²SCAN, which lie from 205.54 to 206.26); its sort is unchecked against measurements", "r²SCAN": -2.17, "RPBE": -2.22, "PBEsol": -2.0}, {"member": "Mo(110), with half a layer of O in threefold hollows (2×1)", "note": "2p3/2 of Cl in TaCl5, bonded to Ta, and to 2 Mo of the surface; counted from free TaCl5's Cl bonded to Ta (the mean of 5 such atoms, at 205.97 eV in r²SCAN, which lie from 205.54 to 206.26); its sort is unchecked against measurements", "r²SCAN": -1.97, "RPBE": -2.05, "PBEsol": -1.87}, {"member": "bare W(110)", "note": "2p3/2 of Cl in TaCl5, bonded to Ta, and to 2 W of the surface; counted from free TaCl5's Cl bonded to Ta (the mean of 5 such atoms, at 205.97 eV in r²SCAN, which lie from 205.54 to 206.26); its own record has a doubt; its sort is unchecked against measurements", "r²SCAN": -1.93, "RPBE": -1.98, "PBEsol": -1.8}, {"member": "bare TiN(100)", "note": "2p3/2 of Cl in TaCl5, bonded to Ta, and to Ti of the surface; counted from free TaCl5's Cl bonded to Ta (the mean of 5 such atoms, at 205.97 eV in r²SCAN, which lie from 205.54 to 206.26); its sort is unchecked against measurements", "r²SCAN": -3.95, "RPBE": -3.95, "PBEsol": -3.78}, {"member": "TiN(111), with a full layer of O in the places of the next N, and H on one O in three", "note": "2p3/2 of Cl in TaCl5, bonded to Ta, and to Ti of the surface; counted from free TaCl5's Cl bonded to Ta (the mean of 5 such atoms, at 205.97 eV in r²SCAN, which lie from 205.54 to 206.26); its own record has a doubt; its sort is unchecked against measurements", "r²SCAN": -2.9, "RPBE": -2.99, "PBEsol": -2.87}, {"member": "Si(100)-(2×1), with one H on each dimer atom", "note": "2p3/2 of Cl in TaCl5, bonded to Ta; the mean of 4 at -2.13 and 1 at -1.39 in r²SCAN; counted from free TaCl5's Cl bonded to Ta (the mean of 5 such atoms, at 205.97 eV in r²SCAN, which lie from 205.54 to 206.26); its sort is unchecked against measurements", "r²SCAN": -1.98, "HSE06": -1.99, "PBEsol": -2.03}, {"member": "β-Si₃N₄(0001) with 6.0 NH₂ and 6.0 NH per nm²", "note": "2p3/2 of Cl in TaCl5, bonded to Ta; the mean of 1 at -4.53 and 4 at -3.96 in r²SCAN; counted from free TaCl5's Cl bonded to Ta (the mean of 5 such atoms, at 205.97 eV in r²SCAN, which lie from 205.54 to 206.26); its sort is unchecked against measurements", "r²SCAN": -4.08, "HSE06": -4.1, "PBEsol": -4.04}, {"member": "hydroxylated α-Al₂O₃(0001), with 15.3 bridging OH per nm²", "note": "2p3/2 of Cl in TaCl5, bonded to Ta; counted from free TaCl5's Cl bonded to Ta (the mean of 5 such atoms, at 205.97 eV in r²SCAN, which lie from 205.54 to 206.26); its own record has a doubt; its sort is unchecked against measurements", "r²SCAN": -2.72, "HSE06": -2.75, "PBEsol": -2.71}, {"member": "hydroxylated monoclinic HfO₂(-111), with 2.3 terminal OH and 2.3 bridging OH per nm²", "note": "2p3/2 of Cl in TaCl5, bonded to Ta, and to Hf of the surface; the mean of 1 at -2.17 and 1 at -1.74 in r²SCAN; counted from free TaCl5's Cl bonded to Ta (the mean of 5 such atoms, at 205.97 eV in r²SCAN, which lie from 205.54 to 206.26); its sort is unchecked against measurements", "r²SCAN": -1.95, "HSE06": -1.95, "PBEsol": -1.97}, {"member": "amorphous SiO₂ with 4.1 OH per nm²", "note": "2p3/2 of Cl in TaCl5, bonded to Ta; the mean of 4 at -1.45 and 1 at -0.91 in r²SCAN; counted from free TaCl5's Cl bonded to Ta (the mean of 5 such atoms, at 205.97 eV in r²SCAN, which lie from 205.54 to 206.26); its sort is unchecked against measurements", "r²SCAN": -1.34, "HSE06": -1.34, "PBEsol": -1.37}, {"member": "α-cristobalite SiO₂(101) with 4.9 single silanols per nm²", "note": "2p3/2 of Cl in TaCl5, bonded to Ta; the mean of 4 at -1.22 and 1 at -0.64 in r²SCAN; counted from free TaCl5's Cl bonded to Ta (the mean of 5 such atoms, at 205.97 eV in r²SCAN, which lie from 205.54 to 206.26); its sort is unchecked against measurements", "r²SCAN": -1.1, "HSE06": -1.11, "PBEsol": -1.13}, {"member": "amorphous SiO₂ with 4.1 Si–CH₃ per nm²", "note": "2p3/2 of Cl in TaCl5, bonded to Ta; the mean of 4 at -1.83 and 1 at -1.08 in r²SCAN; counted from free TaCl5's Cl bonded to Ta (the mean of 5 such atoms, at 205.97 eV in r²SCAN, which lie from 205.54 to 206.26); its sort is unchecked against measurements", "r²SCAN": -1.68, "HSE06": -1.69, "PBEsol": -1.72}, {"member": "α-cristobalite SiO₂(101) with 2.4 OSiMe₃ and 2.4 OH per nm²", "note": "2p3/2 of Cl in TaCl5, bonded to Ta; the mean of 4 at -2.03 and 1 at -1.30 in r²SCAN; counted from free TaCl5's Cl bonded to Ta (the mean of 5 such atoms, at 205.97 eV in r²SCAN, which lie from 205.54 to 206.26); its sort is unchecked against measurements", "r²SCAN": -1.89, "HSE06": -1.91, "PBEsol": -1.94}], "agreement": {"margin": 0.1, "all methods": {"on_each_member's_sign": {"agree": 17, "disagree": 0}, "on_each_pair's_order": {"agree": 103, "disagree": 0, "too_close_to_tell": 33}}, "PBEsol against r²SCAN": {"on_each_member's_sign": {"agree": 17, "disagree": 0}, "on_each_pair's_order": {"agree": 103, "disagree": 0, "too_close_to_tell": 33}, "mean_difference": 0.0659, "mean_absolute_difference_as_percent_of_the_mean_size": 4.1, "mean_absolute_difference_in_changes_between_members_as_percent_of_their_mean_size": 13.7}, "RPBE against r²SCAN": {"on_each_member's_sign": {"agree": 9, "disagree": 0}, "on_each_pair's_order": {"agree": 27, "disagree": 0, "too_close_to_tell": 9}, "mean_difference": -0.0578, "mean_absolute_difference_as_percent_of_the_mean_size": 2.4, "mean_absolute_difference_in_changes_between_members_as_percent_of_their_mean_size": 7.1}, "HSE06 against r²SCAN": {"on_each_member's_sign": {"agree": 8, "disagree": 0}, "on_each_pair's_order": {"agree": 25, "disagree": 0, "too_close_to_tell": 3}, "mean_difference": -0.0125, "mean_absolute_difference_as_percent_of_the_mean_size": 0.6, "mean_absolute_difference_in_changes_between_members_as_percent_of_their_mean_size": 1.2}}}, {"quantity": "shift from the substrate's own line, of a surface atom that the species has changed, in eV", "methods_and_checks": ["Plane-wave PAW DFT in VASP 6.6.1, as the difference of total energies with and without a core hole, corrected on a surface for the hole's periodic images. Each functional takes the same structure, which r²SCAN+rVV10 in our DFT code relaxed, mostly from a learned potential's proposal. Each element's binding energies are tied to one measured line, so the functionals' agreement on their size shows little, and it's their changes between members that test them. The runs have a frozen core, and on our test molecules r²SCAN's 2p shifts of Al, Si, P and S were on average 6 to 7% larger than all-electron PySCF's, by up to 0.6 eV, and some metals' were off by as large a share or more. A small shift whose initial- and final-state parts nearly cancel can be off by a larger one. A member with unlike atoms of an element gives the sort that its note names. Unless the quantity names an element, that atom can be of another element from one member to the next, as the one that binds comes first. Outside metals each face has its own zero, its vacuum level, so a change of binding energy between faces includes that of their potentials, and spectra wouldn't show it as it stands. Members can differ in their site and coverage, and their own records have the known errors."], "members": [{"member": "bare Cu(111)", "note": "2p3/2 of surface Cu bonded to 9 Cu, and to Cl and Ta of the species; its sort is unchecked against measurements", "r²SCAN": -0.01, "RPBE": -0.03, "PBEsol": -0.02}, {"member": "bare Co(0001)", "note": "2p3/2 of surface Co bonded to 9 Co, and to Cl and Ta of the species; its own record has a doubt; its sort is unchecked against measurements", "r²SCAN": -0.09, "RPBE": -0.13, "PBEsol": -0.13}, {"member": "bare Ru(0001)", "note": "3d5/2 of surface Ru bonded to 9 Ru, and to Cl and Ta of the species; its sort is unchecked against measurements", "r²SCAN": -0.24, "RPBE": -0.23, "PBEsol": -0.2}, {"member": "Ru(0001), with a quarter layer of O in hcp hollows (2×2)", "note": "3d5/2 of surface Ru bonded to O and 9 Ru, and to Cl of the species; its sort is unchecked against measurements", "r²SCAN": 0.14, "RPBE": 0.13, "PBEsol": 0.14}, {"member": "bare Mo(110)", "note": "3d5/2 of surface Mo bonded to 10 Mo, and to Cl of the species; its sort is unchecked against measurements", "r²SCAN": -0.15, "RPBE": -0.16, "PBEsol": -0.15}, {"member": "Mo(110), with half a layer of O in threefold hollows (2×1)", "note": "3d5/2 of surface Mo bonded to 2 O and 10 Mo, and to Cl of the species; its sort is unchecked against measurements", "r²SCAN": 0.41, "RPBE": 0.36, "PBEsol": 0.37}, {"member": "bare W(110)", "note": "4f7/2 of surface W bonded to 10 W, and to Cl of the species; its own record has a doubt; its sort is unchecked against measurements", "r²SCAN": -0.12, "RPBE": -0.11, "PBEsol": -0.09}, {"member": "bare TiN(100)", "note": "2p3/2 of surface Ti bonded to 5 N, and to Cl of the species; its sort is unchecked against measurements", "r²SCAN": 0.2, "RPBE": 0.17, "PBEsol": 0.16}, {"member": "TiN(111), with a full layer of O in the places of the next N, and H on one O in three", "note": "2p3/2 of surface Ti bonded to 3 O and H, and to Cl of the species; its own record has a doubt; its sort is unchecked against measurements", "r²SCAN": 1.15, "RPBE": 1.03, "PBEsol": 1.0}, {"member": "β-Si₃N₄(0001) with 6.0 NH₂ and 6.0 NH per nm²", "note": "1s of surface N bonded to H and Si, and to Ta of the species; its sort is unchecked against measurements", "r²SCAN": 0.06, "HSE06": 0.09, "PBEsol": 0.03}, {"member": "hydroxylated α-Al₂O₃(0001), with 15.3 bridging OH per nm²", "note": "1s of surface O bonded to H and Al, and to Ta of the species; its own record has a doubt; its sort is unchecked against measurements", "r²SCAN": 1.61, "HSE06": 1.65, "PBEsol": 1.47}, {"member": "hydroxylated monoclinic HfO₂(-111), with 2.3 terminal OH and 2.3 bridging OH per nm²", "note": "4f7/2 of surface Hf bonded to 6 O, and to Cl of the species; its sort is unchecked against measurements", "r²SCAN": 0.21, "HSE06": 0.23, "PBEsol": 0.17}, {"member": "amorphous SiO₂ with 4.1 OH per nm²", "note": "1s of surface O bonded to H and Si, and to Ta of the species; its sort is unchecked against measurements", "r²SCAN": 0.49, "HSE06": 0.55, "PBEsol": 0.46}, {"member": "α-cristobalite SiO₂(101) with 4.9 single silanols per nm²", "note": "1s of surface O bonded to H and Si, and to Ta of the species; its sort is unchecked against measurements", "r²SCAN": 1.23, "HSE06": 1.27, "PBEsol": 1.13}, {"member": "amorphous SiO₂ with 4.1 Si–CH₃ per nm²", "note": "1s of surface O bonded to 2 Si, and to Ta of the species; its sort is unchecked against measurements", "r²SCAN": 0.43, "HSE06": 0.48, "PBEsol": 0.4}, {"member": "α-cristobalite SiO₂(101) with 2.4 OSiMe₃ and 2.4 OH per nm²", "note": "1s of surface O bonded to H and Si, and to Ta of the species; its sort is unchecked against measurements", "r²SCAN": 1.56, "HSE06": 1.59, "PBEsol": 1.45}], "agreement": {"margin": 0.1, "all methods": {"on_each_member's_sign": {"agree": 12, "disagree": 0, "too_close_to_tell": 4}, "on_each_pair's_order": {"agree": 103, "disagree": 0, "too_close_to_tell": 17}}, "PBEsol against r²SCAN": {"on_each_member's_sign": {"agree": 12, "disagree": 0, "too_close_to_tell": 4}, "on_each_pair's_order": {"agree": 103, "disagree": 0, "too_close_to_tell": 17}, "mean_difference": -0.0431, "mean_absolute_difference_as_percent_of_the_mean_size": 10.2, "mean_absolute_difference_in_changes_between_members_as_percent_of_their_mean_size": 9.1}, "RPBE against r²SCAN": {"on_each_member's_sign": {"agree": 7, "disagree": 0, "too_close_to_tell": 2}, "on_each_pair's_order": {"agree": 28, "disagree": 0, "too_close_to_tell": 8}, "mean_difference": -0.0289, "mean_absolute_difference_as_percent_of_the_mean_size": 12.0, "mean_absolute_difference_in_changes_between_members_as_percent_of_their_mean_size": 9.6}, "HSE06 against r²SCAN": {"on_each_member's_sign": {"agree": 6, "disagree": 0, "too_close_to_tell": 1}, "on_each_pair's_order": {"agree": 19, "disagree": 0, "too_close_to_tell": 2}, "mean_difference": 0.0386, "mean_absolute_difference_as_percent_of_the_mean_size": 4.8, "mean_absolute_difference_in_changes_between_members_as_percent_of_their_mean_size": 2.1}}}, {"quantity": "Ta 4f7/2 binding energy from the clean face's vacuum level, in eV", "methods_and_checks": ["Plane-wave PAW DFT in VASP 6.6.1, as the difference of total energies with and without a core hole, corrected on a surface for the hole's periodic images. Each functional takes the same structure, which r²SCAN+rVV10 in our DFT code relaxed, mostly from a learned potential's proposal. Each element's binding energies are tied to one measured line, so the functionals' agreement on their size shows little, and it's their changes between members that test them. The runs have a frozen core, and on our test molecules r²SCAN's 2p shifts of Al, Si, P and S were on average 6 to 7% larger than all-electron PySCF's, by up to 0.6 eV, and some metals' were off by as large a share or more. A small shift whose initial- and final-state parts nearly cancel can be off by a larger one. A member with unlike atoms of an element gives the sort that its note names. Unless the quantity names an element, that atom can be of another element from one member to the next, as the one that binds comes first. Outside metals each face has its own zero, its vacuum level, so a change of binding energy between faces includes that of their potentials, and spectra wouldn't show it as it stands. Members can differ in their site and coverage, and their own records have the known errors."], "members": [{"member": "Si(100)-(2×1), with one H on each dimer atom", "note": "4f7/2 of Ta in TaCl5, bonded to H and 5 Cl; its own record has a doubt; its sort is unchecked against measurements. Its energy was slow to settle, probably as electrons drifted into a level that the hole pulls down, so every functional's value may include some or all of that transfer. Its values, but for PBEsol's, are from a second start, which stops sooner, with less transfer of electrons, and where a transfer is real the first may be the better.", "PBEsol": 30.97}, {"member": "β-Si₃N₄(0001) with 6.0 NH₂ and 6.0 NH per nm²", "note": "4f7/2 of Ta in TaCl5, bonded to 5 Cl, and to N of the surface; its own record has a doubt; its sort is unchecked against measurements. Its energy was slow to settle, probably as electrons drifted into a level that the hole pulls down, so every functional's value may include some or all of that transfer.", "r²SCAN": 29.89, "HSE06": 29.97, "PBEsol": 29.29}, {"member": "hydroxylated α-Al₂O₃(0001), with 15.3 bridging OH per nm²", "note": "4f7/2 of Ta in TaCl5, bonded to 5 Cl, and to O of the surface; its own record has a doubt; its sort is unchecked against measurements. Its energy was slow to settle, probably as electrons drifted into a level that the hole pulls down, so every functional's value may include some or all of that transfer. Its values, but for PBEsol's, are from a second start, which stops sooner, with less transfer of electrons, and where a transfer is real the first may be the better.", "r²SCAN": 31.35, "HSE06": 31.45, "PBEsol": 30.67}, {"member": "hydroxylated monoclinic HfO₂(-111), with 2.3 terminal OH and 2.3 bridging OH per nm²", "note": "4f7/2 of Ta in TaCl5, bonded to 5 Cl, and to O of the surface; its own record has a doubt; its sort is unchecked against measurements. Its energy was slow to settle, probably as electrons drifted into a level that the hole pulls down, so every functional's value may include some or all of that transfer.", "r²SCAN": 31.95, "HSE06": 32.05, "PBEsol": 31.29}, {"member": "amorphous SiO₂ with 4.1 OH per nm²", "note": "4f7/2 of Ta in TaCl5, bonded to 5 Cl, and to O of the surface; its sort is unchecked against measurements", "r²SCAN": 32.87, "HSE06": 32.91, "PBEsol": 32.21}, {"member": "α-cristobalite SiO₂(101) with 4.9 single silanols per nm²", "note": "4f7/2 of Ta in TaCl5, bonded to 5 Cl, and to O of the surface; its sort is unchecked against measurements", "r²SCAN": 33.04, "HSE06": 33.07, "PBEsol": 32.37}, {"member": "amorphous SiO₂ with 4.1 Si–CH₃ per nm²", "note": "4f7/2 of Ta in TaCl5, bonded to 5 Cl, and to O of the surface; its sort is unchecked against measurements", "r²SCAN": 32.44, "HSE06": 32.49, "PBEsol": 31.78}, {"member": "α-cristobalite SiO₂(101) with 2.4 OSiMe₃ and 2.4 OH per nm²", "note": "4f7/2 of Ta in TaCl5, bonded to 5 Cl, and to O of the surface; its own record has a doubt; its sort is unchecked against measurements. Its energy was slow to settle, probably as electrons drifted into a level that the hole pulls down, so every functional's value may include some or all of that transfer.", "r²SCAN": 32.18, "HSE06": 32.24, "PBEsol": 31.5}]}, {"quantity": "Cl 2p3/2 binding energy from the clean face's vacuum level, in eV", "methods_and_checks": ["Plane-wave PAW DFT in VASP 6.6.1, as the difference of total energies with and without a core hole, corrected on a surface for the hole's periodic images. Each functional takes the same structure, which r²SCAN+rVV10 in our DFT code relaxed, mostly from a learned potential's proposal. Each element's binding energies are tied to one measured line, so the functionals' agreement on their size shows little, and it's their changes between members that test them. The runs have a frozen core, and on our test molecules r²SCAN's 2p shifts of Al, Si, P and S were on average 6 to 7% larger than all-electron PySCF's, by up to 0.6 eV, and some metals' were off by as large a share or more. A small shift whose initial- and final-state parts nearly cancel can be off by a larger one. A member with unlike atoms of an element gives the sort that its note names. Unless the quantity names an element, that atom can be of another element from one member to the next, as the one that binds comes first. Outside metals each face has its own zero, its vacuum level, so a change of binding energy between faces includes that of their potentials, and spectra wouldn't show it as it stands. Members can differ in their site and coverage, and their own records have the known errors."], "members": [{"member": "Si(100)-(2×1), with one H on each dimer atom", "note": "2p3/2 of Cl in TaCl5, bonded to Ta; the mean of 4 at 203.84 and 1 at 204.57 in r²SCAN; its sort is unchecked against measurements", "r²SCAN": 203.98, "HSE06": 204.01, "PBEsol": 203.94}, {"member": "β-Si₃N₄(0001) with 6.0 NH₂ and 6.0 NH per nm²", "note": "2p3/2 of Cl in TaCl5, bonded to Ta; the mean of 1 at 201.44 and 4 at 202.00 in r²SCAN; its sort is unchecked against measurements", "r²SCAN": 201.89, "HSE06": 201.9, "PBEsol": 201.93}, {"member": "hydroxylated α-Al₂O₃(0001), with 15.3 bridging OH per nm²", "note": "2p3/2 of Cl in TaCl5, bonded to Ta; its own record has a doubt; its sort is unchecked against measurements", "r²SCAN": 203.25, "HSE06": 203.26, "PBEsol": 203.26}, {"member": "hydroxylated monoclinic HfO₂(-111), with 2.3 terminal OH and 2.3 bridging OH per nm²", "note": "2p3/2 of Cl in TaCl5, bonded to Ta, and to Hf of the surface; the mean of 1 at 203.80 and 1 at 204.23 in r²SCAN; its sort is unchecked against measurements", "r²SCAN": 204.01, "HSE06": 204.05, "PBEsol": 203.99}, {"member": "amorphous SiO₂ with 4.1 OH per nm²", "note": "2p3/2 of Cl in TaCl5, bonded to Ta; the mean of 4 at 204.52 and 1 at 205.06 in r²SCAN; its sort is unchecked against measurements", "r²SCAN": 204.63, "HSE06": 204.66, "PBEsol": 204.6}, {"member": "α-cristobalite SiO₂(101) with 4.9 single silanols per nm²", "note": "2p3/2 of Cl in TaCl5, bonded to Ta; the mean of 4 at 204.75 and 1 at 205.32 in r²SCAN; its sort is unchecked against measurements", "r²SCAN": 204.86, "HSE06": 204.89, "PBEsol": 204.84}, {"member": "amorphous SiO₂ with 4.1 Si–CH₃ per nm²", "note": "2p3/2 of Cl in TaCl5, bonded to Ta; the mean of 4 at 204.14 and 1 at 204.89 in r²SCAN; its sort is unchecked against measurements", "r²SCAN": 204.29, "HSE06": 204.32, "PBEsol": 204.25}, {"member": "α-cristobalite SiO₂(101) with 2.4 OSiMe₃ and 2.4 OH per nm²", "note": "2p3/2 of Cl in TaCl5, bonded to Ta; the mean of 4 at 203.93 and 1 at 204.67 in r²SCAN; its sort is unchecked against measurements", "r²SCAN": 204.08, "HSE06": 204.09, "PBEsol": 204.03}], "agreement": {"margin": 0.1, "all methods": {"on_each_member's_sign": {"agree": 8, "disagree": 0}, "on_each_pair's_order": {"agree": 25, "disagree": 0, "too_close_to_tell": 3}}, "HSE06 against r²SCAN": {"on_each_member's_sign": {"agree": 8, "disagree": 0}, "on_each_pair's_order": {"agree": 25, "disagree": 0, "too_close_to_tell": 3}, "mean_difference": 0.0237, "mean_absolute_difference_as_percent_of_the_mean_size": 0.0, "mean_absolute_difference_in_changes_between_members_as_percent_of_their_mean_size": 1.3}, "PBEsol against r²SCAN": {"on_each_member's_sign": {"agree": 8, "disagree": 0}, "on_each_pair's_order": {"agree": 25, "disagree": 0, "too_close_to_tell": 3}, "mean_difference": -0.0187, "mean_absolute_difference_as_percent_of_the_mean_size": 0.0, "mean_absolute_difference_in_changes_between_members_as_percent_of_their_mean_size": 3.3}}}]}